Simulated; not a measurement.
{"formula": "NaMgF3", "space_group": "Pnma", "property": "dielectric response", "method": {"name": "r²SCAN perturbation theory, at 0 K", "program": "dft", "known_error": "In our tests against measurements, in r²SCAN, electronic permittivities of main-group and closed-shell compounds were typically 4% too high (65 crystals), and static ones under 20 were 4% off (85, mostly measured at room temperature)."}, "notes": ["The indices and the reflectance, at normal incidence, hold well below the gap and above the vibrations, and the polarisability is by Clausius and Mossotti's relation. A single permittivity is a mean over directions, and the single index and the reflectance follow from the mean electronic permittivity. The principal indices are listed lowest first, and the birefringence is their spread.", "Tensors have x along a and y in the plane of a and b, and a Born tensor is that of the atom at its site's listed position, with a row for each direction of the field. An element's sites are numbered in the structure's order.", "The listed frequencies are harmonic, at Γ and transverse, with each degenerate set given once. Stability away from Γ wasn't calculated.", "The remaining notes are on the crystal's structure and ground state.", "The gap of a halide in r²SCAN is typically 25 to 35% too narrow, by our tests."], "caution": "The crystal's structure or ground state is in some doubt; see the notes after the results.", "values": {"static_permittivity": 6.79, "electronic_permittivity": 1.9, "ionic_permittivity": 4.89, "refractive_index": 1.38, "principal_refractive_indices": [1.379, 1.379, 1.379], "birefringence": 0.001, "reflectance_below_the_gap": 0.025, "electronic_polarisability_Å3_per_formula_unit": 3.07, "static_permittivity_tensor": [[5.97, 0, 0], [0, 8.61, 0], [0, 0, 5.78]], "electronic_permittivity_tensor": [[1.9, 0, 0], [0, 1.9, 0], [0, 0, 1.9]], "born_charges_e": [{"site": "Na", "mean": 1.07, "tensor": [[1.06, 0, 0.01], [0, 1.07, 0], [0.01, 0, 1.06]]}, {"site": "Mg", "mean": 1.96, "tensor": [[1.96, -0.01, -0.01], [-0.02, 1.96, -0.02], [0.02, 0.04, 1.96]]}, {"site": "F1", "mean": -1.01, "tensor": [[-0.88, 0, -0.01], [0, -1.23, 0], [-0.01, 0, -0.91]]}, {"site": "F2", "mean": -1.01, "tensor": [[-1.07, 0.01, 0.17], [0.01, -0.9, -0.01], [0.16, -0.01, -1.06]]}], "infrared_active_frequencies_cm-1": [102, 144, 149, 171, 176, 190, 201, 221, 231, 248, 278, 280, 280, 297, 305, 316, 404, 409, 446, 451, 475, 482, 490, 491, 494], "permittivity_that_each_adds": [1.2, 0.29, 0.18, 0.43, 0.47, 0.37, 0.08, 0.0, 0.03, 0.09, 0.02, 0.0, 0.05, 0.31, 0.36, 0.31, 0.06, 0.04, 0.0, 0.0, 0.06, 0.21, 0.18, 0.15, 0.02], "other_optical_frequencies_cm-1": [100, 101, 132, 138, 145, 150, 156, 162, 171, 189, 200, 204, 218, 218, 226, 248, 253, 255, 286, 311, 312, 316, 331, 364, 365, 369, 409, 466, 482, 483, 486, 500], "highest_polar_longitudinal_frequency_cm-1": 596}, "measured": ["The measured refractive index is 1.364, a mean over directions, for sodium light, at 298 K, on twinned natural crystals (Chao et al., The American Mineralogist, 1961).", "An index that is measured with visible or near-infrared light lies above its long-wavelength limit, and the more so the nearer the light is to the gap.", "Measured: refractive index 1.364 (neighborite, at 589 nm, mean, nearly isotropic).", "Measured: refractive index 1.364 (neighborite, at 589 nm, mean index).", "Measured: size of the birefringence 0.003 (neighborite, at 589 nm)."], "structure": {"cell": {"a": 5.483, "b": 7.622, "c": 5.318}, "sites": [["Na", "4c", 0.0523, 0.25, 0.486], ["Mg", "4a", 0, 0, 0], ["F", "4c", 0.469, 0.25, 0.595], ["F", "8d", 0.2039, 0.5498, 0.7009]], "relaxed_in": "r²SCAN", "starting_structure": "a measured one from the Crystallography Open Database"}, "ground_state": {"method": "r²SCAN", "program": "dft", "energy_above_hull_meV_per_atom": 0, "magnetic_order": "none"}, "notes_on_the_results": {"notes": ["Of the 4.89 that the ions add to the mean permittivity, 1.20 comes from the vibration at 102 cm⁻¹ (kinetic energy 67% F, 21% Na and 12% Mg), 0.47 from that at 176 cm⁻¹ (48% Na, 27% F and 25% Mg) and 0.43 from that at 171 cm⁻¹ (64% F and 32% Na). The polar vibrations' mean frequency, weighted by what each adds and taken over inverse squares, is 158 cm⁻¹.", "The lowest optical vibration's kinetic energy is 90% F and 10% Na, and the highest one's 100% F.", "The structure's symmetry forbids piezoelectricity.", "The remaining notes are on the crystal's structure and ground state.", "Only estimates put some other structures of this formula higher, so one may still be lower. They rest partly on a stored DFT result in the DFT code's r²SCAN, and partly on a structure that a learned potential relaxed, and DFT didn't."]}, "run_times": {"this_property": ["r²SCAN DFPT Γ-point phonons, permittivity and Born charges with their ground state (20 atoms, 36 k-points, further k-points of its own for the field's response): 29 s on 16 vCPUs (AMD EPYC)."]}}